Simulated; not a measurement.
{"series": "Responses to fields and strains: AlN with n Sc on cation sites, in a cell of 48 formula units, as a film at 0% strain", "what_changes": "the number n", "about": "These values are gathered from the members' own records, and the series may have further members that aren't given here. A pair of members is compared in the methods that have both. The methods disagree on it if two put it in opposite orders, each by more than any stated margin, and it's otherwise too close to tell if one is within that margin. Signs are counted likewise. A percentage is null where the mean size is within the margin. Agreement between methods doesn't show that they're right.", "quantities": [{"quantity": "the wurtzite phase's static permittivity along c", "methods_and_checks": ["DFT, for one domain at 0 K, from structures that the learned potential PET-MAD proposed. Each functional has its own relaxations. Against measurements, the static permittivity of stress-free cells in r²SCAN+rVV10 had errors of −35 to +15% (9 values) in AlN and its alloys."], "members": [{"member": "n = 0 (Al48N48)", "r²SCAN+rVV10": 9.15, "r²SCAN": 9.17, "PBEsol": 9.8, "LDA": 9.53}, {"member": "n = 4 (Al44Sc4N48)", "r²SCAN+rVV10": 9.98, "r²SCAN": 10.01, "PBEsol": 10.67, "LDA": 10.41}, {"member": "n = 8 (Al40Sc8N48)", "r²SCAN+rVV10": 10.92, "r²SCAN": 10.94, "PBEsol": 11.66, "LDA": 11.42}, {"member": "n = 12 (Al36Sc12N48)", "r²SCAN+rVV10": 11.97, "r²SCAN": 11.98, "PBEsol": 12.8, "LDA": 12.58}, {"member": "n = 13 (Al35Sc13N48)", "r²SCAN+rVV10": 12.06, "r²SCAN": 12.07, "PBEsol": 12.91, "LDA": 12.7}, {"member": "n = 16 (Al32Sc16N48)", "r²SCAN+rVV10": 12.93, "r²SCAN": 12.89, "PBEsol": 13.91, "LDA": 13.77}, {"member": "n = 20 (Al28Sc20N48)", "r²SCAN+rVV10": 14.07, "r²SCAN": 13.87, "PBEsol": 15.43, "LDA": 15.75}, {"member": "n = 24 (Al24Sc24N48)", "r²SCAN+rVV10": 18.17, "r²SCAN": 17.02}], "agreement": {"margin": 0.05, "all methods": {"on_each_member's_sign": {"agree": 8, "disagree": 0}, "on_each_pair's_order": {"agree": 28, "disagree": 0}}, "r²SCAN against r²SCAN+rVV10": {"on_each_member's_sign": {"agree": 8, "disagree": 0}, "on_each_pair's_order": {"agree": 28, "disagree": 0}, "mean_difference": -0.163, "mean_absolute_difference_as_percent_of_the_mean_size": 1.5, "mean_absolute_difference_in_changes_between_members_as_percent_of_their_mean_size": 10.6}, "PBEsol against r²SCAN+rVV10": {"on_each_member's_sign": {"agree": 7, "disagree": 0}, "on_each_pair's_order": {"agree": 21, "disagree": 0}, "mean_difference": 0.871, "mean_absolute_difference_as_percent_of_the_mean_size": 7.5, "mean_absolute_difference_in_changes_between_members_as_percent_of_their_mean_size": 12.9}, "LDA against r²SCAN+rVV10": {"on_each_member's_sign": {"agree": 7, "disagree": 0}, "on_each_pair's_order": {"agree": 21, "disagree": 0}, "mean_difference": 0.726, "mean_absolute_difference_as_percent_of_the_mean_size": 6.3, "mean_absolute_difference_in_changes_between_members_as_percent_of_their_mean_size": 22.3}}}, {"quantity": "the wurtzite phase's e33, in C/m²", "methods_and_checks": ["DFT, for one domain at 0 K, from structures that the learned potential PET-MAD proposed. Each functional has its own relaxations. Against measurements, the constants e of stress-free cells in r²SCAN+rVV10 had errors of −13 to +24% (14 values) in AlN and its alloys."], "members": [{"member": "n = 0 (Al48N48)", "r²SCAN+rVV10": 1.51, "r²SCAN": 1.47, "PBEsol": 1.59, "LDA": 1.65}, {"member": "n = 4 (Al44Sc4N48)", "r²SCAN+rVV10": 1.75, "r²SCAN": 1.69, "PBEsol": 1.83, "LDA": 1.9}, {"member": "n = 8 (Al40Sc8N48)", "r²SCAN+rVV10": 1.99, "r²SCAN": 1.93, "PBEsol": 2.08, "LDA": 2.18}, {"member": "n = 12 (Al36Sc12N48)", "r²SCAN+rVV10": 2.25, "r²SCAN": 2.17, "PBEsol": 2.37, "LDA": 2.5}, {"member": "n = 13 (Al35Sc13N48)", "r²SCAN+rVV10": 2.24, "r²SCAN": 2.16, "PBEsol": 2.37, "LDA": 2.5}, {"member": "n = 16 (Al32Sc16N48)", "r²SCAN+rVV10": 2.52, "r²SCAN": 2.42, "PBEsol": 2.69, "LDA": 2.86}, {"member": "n = 20 (Al28Sc20N48)", "r²SCAN+rVV10": 2.88, "r²SCAN": 2.7, "PBEsol": 3.17, "LDA": 3.53}, {"member": "n = 24 (Al24Sc24N48)", "r²SCAN+rVV10": 3.94, "r²SCAN": 3.6}], "agreement": {"margin": 0.015, "all methods": {"on_each_member's_sign": {"agree": 8, "disagree": 0}, "on_each_pair's_order": {"agree": 27, "disagree": 0, "too_close_to_tell": 1}}, "r²SCAN against r²SCAN+rVV10": {"on_each_member's_sign": {"agree": 8, "disagree": 0}, "on_each_pair's_order": {"agree": 27, "disagree": 0, "too_close_to_tell": 1}, "mean_difference": -0.117, "mean_absolute_difference_as_percent_of_the_mean_size": 4.9, "mean_absolute_difference_in_changes_between_members_as_percent_of_their_mean_size": 11.6}, "PBEsol against r²SCAN+rVV10": {"on_each_member's_sign": {"agree": 7, "disagree": 0}, "on_each_pair's_order": {"agree": 20, "disagree": 0, "too_close_to_tell": 1}, "mean_difference": 0.137, "mean_absolute_difference_as_percent_of_the_mean_size": 6.3, "mean_absolute_difference_in_changes_between_members_as_percent_of_their_mean_size": 14.4}, "LDA against r²SCAN+rVV10": {"on_each_member's_sign": {"agree": 7, "disagree": 0}, "on_each_pair's_order": {"agree": 20, "disagree": 0, "too_close_to_tell": 1}, "mean_difference": 0.283, "mean_absolute_difference_as_percent_of_the_mean_size": 13.1, "mean_absolute_difference_in_changes_between_members_as_percent_of_their_mean_size": 33.5}}}, {"quantity": "the wurtzite phase's d33 with its plane clamped, in pm/V", "methods_and_checks": ["DFT, for one domain at 0 K, from structures that the learned potential PET-MAD proposed. Each functional has its own relaxations. Against measurements, the constants d of stress-free cells in r²SCAN+rVV10 had errors of −22 to +28% (9 values) in AlN and its alloys."], "members": [{"member": "n = 0 (Al48N48)", "r²SCAN+rVV10": 3.93, "r²SCAN": 3.82, "PBEsol": 4.48, "LDA": 4.44}, {"member": "n = 4 (Al44Sc4N48)", "r²SCAN+rVV10": 5.3, "r²SCAN": 5.12, "PBEsol": 6.04, "LDA": 6.05}, {"member": "n = 8 (Al40Sc8N48)", "r²SCAN+rVV10": 6.97, "r²SCAN": 6.72, "PBEsol": 8.0, "LDA": 8.12}, {"member": "n = 12 (Al36Sc12N48)", "r²SCAN+rVV10": 9.06, "r²SCAN": 8.67, "PBEsol": 10.56, "LDA": 10.86}, {"member": "n = 13 (Al35Sc13N48)", "r²SCAN+rVV10": 9.29, "r²SCAN": 8.86, "PBEsol": 10.88, "LDA": 11.24}, {"member": "n = 16 (Al32Sc16N48)", "r²SCAN+rVV10": 12.06, "r²SCAN": 11.35, "PBEsol": 14.55, "LDA": 15.35}, {"member": "n = 20 (Al28Sc20N48)", "r²SCAN+rVV10": 17.14, "r²SCAN": 15.36, "PBEsol": 22.4, "LDA": 26.02}, {"member": "n = 24 (Al24Sc24N48)", "r²SCAN+rVV10": 31.93, "r²SCAN": 27.74}], "agreement": {"margin": 0.05, "all methods": {"on_each_member's_sign": {"agree": 8, "disagree": 0}, "on_each_pair's_order": {"agree": 28, "disagree": 0}}, "r²SCAN against r²SCAN+rVV10": {"on_each_member's_sign": {"agree": 8, "disagree": 0}, "on_each_pair's_order": {"agree": 28, "disagree": 0}, "mean_difference": -1.01, "mean_absolute_difference_as_percent_of_the_mean_size": 8.4, "mean_absolute_difference_in_changes_between_members_as_percent_of_their_mean_size": 14.0}, "PBEsol against r²SCAN+rVV10": {"on_each_member's_sign": {"agree": 7, "disagree": 0}, "on_each_pair's_order": {"agree": 21, "disagree": 0}, "mean_difference": 1.88, "mean_absolute_difference_as_percent_of_the_mean_size": 20.6, "mean_absolute_difference_in_changes_between_members_as_percent_of_their_mean_size": 32.8}, "LDA against r²SCAN+rVV10": {"on_each_member's_sign": {"agree": 7, "disagree": 0}, "on_each_pair's_order": {"agree": 21, "disagree": 0}, "mean_difference": 2.62, "mean_absolute_difference_as_percent_of_the_mean_size": 28.8, "mean_absolute_difference_in_changes_between_members_as_percent_of_their_mean_size": 55.9}}}, {"quantity": "the wurtzite phase's thickness coupling kt², in %", "methods_and_checks": ["DFT, for one domain at 0 K, from structures that the learned potential PET-MAD proposed. Each functional has its own relaxations. Against measurements, the coupling of stress-free cells in r²SCAN+rVV10 had errors of −4 to +94% (7 values) in AlN and its alloys."], "members": [{"member": "n = 0 (Al48N48)", "r²SCAN+rVV10": 6.8, "r²SCAN": 6.5, "PBEsol": 7.6, "LDA": 8.0}, {"member": "n = 4 (Al44Sc4N48)", "r²SCAN+rVV10": 9.5, "r²SCAN": 8.9, "PBEsol": 10.4, "LDA": 11.1}, {"member": "n = 8 (Al40Sc8N48)", "r²SCAN+rVV10": 12.5, "r²SCAN": 11.8, "PBEsol": 13.9, "LDA": 14.9}, {"member": "n = 12 (Al36Sc12N48)", "r²SCAN+rVV10": 16.1, "r²SCAN": 15.1, "PBEsol": 18.1, "LDA": 19.6}, {"member": "n = 13 (Al35Sc13N48)", "r²SCAN+rVV10": 16.3, "r²SCAN": 15.2, "PBEsol": 18.4, "LDA": 20.0}, {"member": "n = 16 (Al32Sc16N48)", "r²SCAN+rVV10": 21.0, "r²SCAN": 19.4, "PBEsol": 24.1, "LDA": 26.5}, {"member": "n = 20 (Al28Sc20N48)", "r²SCAN+rVV10": 28.4, "r²SCAN": 25.2, "PBEsol": 34.2, "LDA": 39.7}, {"member": "n = 24 (Al24Sc24N48)", "r²SCAN+rVV10": 43.9, "r²SCAN": 39.8}], "agreement": {"margin": 0.15, "all methods": {"on_each_member's_sign": {"agree": 8, "disagree": 0}, "on_each_pair's_order": {"agree": 27, "disagree": 0, "too_close_to_tell": 1}}, "r²SCAN against r²SCAN+rVV10": {"on_each_member's_sign": {"agree": 8, "disagree": 0}, "on_each_pair's_order": {"agree": 27, "disagree": 0, "too_close_to_tell": 1}, "mean_difference": -1.58, "mean_absolute_difference_as_percent_of_the_mean_size": 8.2, "mean_absolute_difference_in_changes_between_members_as_percent_of_their_mean_size": 11.2}, "PBEsol against r²SCAN+rVV10": {"on_each_member's_sign": {"agree": 7, "disagree": 0}, "on_each_pair's_order": {"agree": 21, "disagree": 0}, "mean_difference": 2.3, "mean_absolute_difference_as_percent_of_the_mean_size": 14.6, "mean_absolute_difference_in_changes_between_members_as_percent_of_their_mean_size": 21.9}, "LDA against r²SCAN+rVV10": {"on_each_member's_sign": {"agree": 7, "disagree": 0}, "on_each_pair's_order": {"agree": 21, "disagree": 0}, "mean_difference": 4.17, "mean_absolute_difference_as_percent_of_the_mean_size": 26.4, "mean_absolute_difference_in_changes_between_members_as_percent_of_their_mean_size": 43.0}}}, {"quantity": "the wurtzite phase's C33, in GPa", "methods_and_checks": ["DFT, for one domain at 0 K, from structures that the learned potential PET-MAD proposed. Each functional has its own relaxations. Against measurements, the stiffness of stress-free cells in r²SCAN+rVV10 had errors of −16 to +14% (19 values) in AlN and its alloys."], "members": [{"member": "n = 0 (Al48N48)", "r²SCAN+rVV10": 384.0, "r²SCAN": 384.0, "PBEsol": 354.0, "LDA": 371.0}, {"member": "n = 4 (Al44Sc4N48)", "r²SCAN+rVV10": 330.0, "r²SCAN": 331.0, "PBEsol": 303.0, "LDA": 315.0}, {"member": "n = 8 (Al40Sc8N48)", "r²SCAN+rVV10": 285.0, "r²SCAN": 287.0, "PBEsol": 260.0, "LDA": 269.0}, {"member": "n = 12 (Al36Sc12N48)", "r²SCAN+rVV10": 248.0, "r²SCAN": 251.0, "PBEsol": 224.0, "LDA": 230.0}, {"member": "n = 13 (Al35Sc13N48)", "r²SCAN+rVV10": 242.0, "r²SCAN": 244.0, "PBEsol": 218.0, "LDA": 222.0}, {"member": "n = 16 (Al32Sc16N48)", "r²SCAN+rVV10": 209.0, "r²SCAN": 213.0, "PBEsol": 185.0, "LDA": 187.0}, {"member": "n = 20 (Al28Sc20N48)", "r²SCAN+rVV10": 168.0, "r²SCAN": 176.0, "PBEsol": 142.0, "LDA": 136.0}, {"member": "n = 24 (Al24Sc24N48)", "r²SCAN+rVV10": 124.0, "r²SCAN": 130.0}], "agreement": {"margin": 1.5, "all methods": {"on_each_member's_sign": {"agree": 8, "disagree": 0}, "on_each_pair's_order": {"agree": 28, "disagree": 0}}, "r²SCAN against r²SCAN+rVV10": {"on_each_member's_sign": {"agree": 8, "disagree": 0}, "on_each_pair's_order": {"agree": 28, "disagree": 0}, "mean_difference": 3.25, "mean_absolute_difference_as_percent_of_the_mean_size": 1.3, "mean_absolute_difference_in_changes_between_members_as_percent_of_their_mean_size": 3.1}, "PBEsol against r²SCAN+rVV10": {"on_each_member's_sign": {"agree": 7, "disagree": 0}, "on_each_pair's_order": {"agree": 21, "disagree": 0}, "mean_difference": -25.7, "mean_absolute_difference_as_percent_of_the_mean_size": 9.6, "mean_absolute_difference_in_changes_between_members_as_percent_of_their_mean_size": 2.8}, "LDA against r²SCAN+rVV10": {"on_each_member's_sign": {"agree": 7, "disagree": 0}, "on_each_pair's_order": {"agree": 21, "disagree": 0}, "mean_difference": -19.4, "mean_absolute_difference_as_percent_of_the_mean_size": 7.3, "mean_absolute_difference_in_changes_between_members_as_percent_of_their_mean_size": 8.0}}}]}